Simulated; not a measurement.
{"formula": "NaSr3SbO6", "space_group": "R-3c", "property": "infrared spectrum", "method": {"name": "r²SCAN, from the harmonic vibrations at Γ and the Born charges", "program": "dft", "known_error": "In our tests of r²SCAN on 200 measured infrared and Raman lines of 41 crystals, half of the frequencies were within 1.6% and nine in ten within 7%, soft ones worst, but no intensity was compared with a measurement."}, "notes": ["By symmetry, the optical modes are 4A1g + 10Eg, seen in Raman spectra alone; 6A2u + 11Eu, seen in infrared spectra alone; and 5A1u + 6A2g, seen in neither.", "Only a few kinds of bond are examined in naming a mode's motion, so it may also stretch others.", "The lines are at their harmonic, transverse frequencies. Stability away from Γ wasn't calculated. Intensities are areas, averaged over directions and for a mole of the formula as it's written. A relative one has the largest as 100, and is null where symmetry forbids the line. Brackets give the direction of the field that is absorbed. Only the main shares of the kinetic energy are given.", "The values leave out spin–orbit coupling.", "The remaining notes are on the crystal's structure and ground state.", "The gap in r²SCAN is typically 20 to 30% too narrow, by our tests."], "structure": {"cell": {"a": 9.777, "c": 11.587}, "sites": [["Na", "6a", 0, 0, 0.25], ["Sr", "18e", 0.3511, 0, 0.25], ["Sb", "6b", 0, 0, 0], ["O", "36f", 0.0249, 0.179, 0.4002]], "relaxed_in": "r²SCAN", "starting_structure": "a calculated one from the Materials Project"}, "values": {"infrared_active_lines": 17, "strongest_line_cm-1": 353, "its_intensity_km_per_mol": 1508, "total_intensity_km_per_mol": 6328, "highest_polar_longitudinal_frequency_cm-1": 644, "lines": [{"frequency_cm-1": 104, "symmetry": "Eu (⊥ c)", "relative_intensity": 4, "raman_active": false, "kinetic_energy": "Sr 92%"}, {"frequency_cm-1": 111, "symmetry": "A1g", "relative_intensity": null, "raman_active": true, "kinetic_energy": "Sr 99%"}, {"frequency_cm-1": 111, "symmetry": "A2u (∥ c)", "relative_intensity": 2, "raman_active": false, "kinetic_energy": "Sr 76%, Sb 15%"}, {"frequency_cm-1": 118, "symmetry": "Eg", "relative_intensity": null, "raman_active": true, "kinetic_energy": "Sr 77%, Na 16%"}, {"frequency_cm-1": 123, "symmetry": "A2g", "relative_intensity": null, "raman_active": false, "kinetic_energy": "Sr 98%"}, {"frequency_cm-1": 132, "symmetry": "A1u", "relative_intensity": null, "raman_active": false, "kinetic_energy": "Sr 68%, Sb 25%"}, {"frequency_cm-1": 136, "symmetry": "Eu (⊥ c)", "relative_intensity": 5, "raman_active": false, "kinetic_energy": "Sr 58%, Sb 29%"}, {"frequency_cm-1": 139, "symmetry": "Eg", "relative_intensity": null, "raman_active": true, "kinetic_energy": "Sr 70%, Na 18%"}, {"frequency_cm-1": 158, "symmetry": "A2u (∥ c)", "relative_intensity": 11, "raman_active": false, "kinetic_energy": "Sr 65%, Sb 19%"}, {"frequency_cm-1": 159, "symmetry": "Eg", "relative_intensity": null, "raman_active": true, "kinetic_energy": "Sr 93%"}, {"frequency_cm-1": 170, "symmetry": "A2g", "relative_intensity": null, "raman_active": false, "kinetic_energy": "O 95%", "motion": "turns SbO₆ groups"}, {"frequency_cm-1": 171, "symmetry": "Eu (⊥ c)", "relative_intensity": 10, "raman_active": false, "kinetic_energy": "Sb 50%, O 26%", "motion": "shifts SbO₆ groups"}, {"frequency_cm-1": 184, "symmetry": "A1u", "relative_intensity": null, "raman_active": false, "kinetic_energy": "Sb 47%, Sr 30%, O 24%", "motion": "shifts SbO₆ groups"}, {"frequency_cm-1": 186, "symmetry": "A2g", "relative_intensity": null, "raman_active": false, "kinetic_energy": "Sr 94%"}, {"frequency_cm-1": 191, "symmetry": "Eu (⊥ c)", "relative_intensity": 53, "raman_active": false, "kinetic_energy": "Sr 41%, Na 33%, O 21%"}, {"frequency_cm-1": 202, "symmetry": "Eg", "relative_intensity": null, "raman_active": true, "kinetic_energy": "Sr 50%, Na 31%, O 18%"}, {"frequency_cm-1": 206, "symmetry": "Eu (⊥ c)", "relative_intensity": 13, "raman_active": false, "kinetic_energy": "Na 41%, Sr 39%"}, {"frequency_cm-1": 212, "symmetry": "A1g", "relative_intensity": null, "raman_active": true, "kinetic_energy": "O 99%", "motion": "turns SbO₆ groups"}, {"frequency_cm-1": 222, "symmetry": "Eg", "relative_intensity": null, "raman_active": true, "kinetic_energy": "O 93%", "motion": "turns SbO₆ groups"}, {"frequency_cm-1": 237, "symmetry": "Eg", "relative_intensity": null, "raman_active": true, "kinetic_energy": "O 65%, Na 31%", "motion": "turns SbO₆ groups"}, {"frequency_cm-1": 251, "symmetry": "A2u (∥ c)", "relative_intensity": 0, "raman_active": false, "kinetic_energy": "O 95%", "motion": "bends SbO₆ groups"}, {"frequency_cm-1": 295, "symmetry": "Eu (⊥ c)", "relative_intensity": 0, "raman_active": false, "kinetic_energy": "O 97%", "motion": "bends SbO₆ groups"}, {"frequency_cm-1": 302, "symmetry": "A1u", "relative_intensity": null, "raman_active": false, "kinetic_energy": "O 98%", "motion": "bends SbO₆ groups"}, {"frequency_cm-1": 305, "symmetry": "A2g", "relative_intensity": null, "raman_active": false, "kinetic_energy": "Na 92%"}, {"frequency_cm-1": 320, "symmetry": "A2u (∥ c)", "relative_intensity": 33, "raman_active": false, "kinetic_energy": "Na 80%, O 17%"}, {"frequency_cm-1": 321, "symmetry": "Eu (⊥ c)", "relative_intensity": 6, "raman_active": false, "kinetic_energy": "O 91%", "motion": "bends SbO₆ groups"}, {"frequency_cm-1": 353, "symmetry": "Eu (⊥ c)", "relative_intensity": 100, "raman_active": false, "kinetic_energy": "O 65%, Sb 31%", "motion": "bends SbO₆ groups"}, {"frequency_cm-1": 375, "symmetry": "A2u (∥ c)", "relative_intensity": 45, "raman_active": false, "kinetic_energy": "O 62%, Sb 31%", "motion": "bends SbO₆ groups"}, {"frequency_cm-1": 382, "symmetry": "Eg", "relative_intensity": null, "raman_active": true, "kinetic_energy": "O 100%", "motion": "bends SbO₆ groups"}, {"frequency_cm-1": 393, "symmetry": "A2g", "relative_intensity": null, "raman_active": false, "kinetic_energy": "O 95%", "motion": "bends SbO₆ groups"}, {"frequency_cm-1": 403, "symmetry": "Eg", "relative_intensity": null, "raman_active": true, "kinetic_energy": "O 100%", "motion": "bends SbO₆ groups"}, {"frequency_cm-1": 408, "symmetry": "Eu (⊥ c)", "relative_intensity": 20, "raman_active": false, "kinetic_energy": "O 76%, Sb 21%", "motion": "bends SbO₆ groups"}, {"frequency_cm-1": 425, "symmetry": "A1g", "relative_intensity": null, "raman_active": true, "kinetic_energy": "O 100%", "motion": "bends SbO₆ groups"}, {"frequency_cm-1": 429, "symmetry": "A1u", "relative_intensity": null, "raman_active": false, "kinetic_energy": "O 78%, Sb 20%", "motion": "bends SbO₆ groups"}, {"frequency_cm-1": 515, "symmetry": "Eg", "relative_intensity": null, "raman_active": true, "kinetic_energy": "O 100%", "motion": "stretches Sb–O antisymmetrically"}, {"frequency_cm-1": 539, "symmetry": "A2u (∥ c)", "relative_intensity": 43, "raman_active": false, "kinetic_energy": "O 91%", "motion": "stretches Sb–O antisymmetrically"}, {"frequency_cm-1": 542, "symmetry": "Eu (⊥ c)", "relative_intensity": 13, "raman_active": false, "kinetic_energy": "O 93%", "motion": "stretches Sb–O antisymmetrically"}, {"frequency_cm-1": 558, "symmetry": "Eg", "relative_intensity": null, "raman_active": true, "kinetic_energy": "O 99%", "motion": "stretches Sb–O antisymmetrically"}, {"frequency_cm-1": 569, "symmetry": "Eu (⊥ c)", "relative_intensity": 61, "raman_active": false, "kinetic_energy": "O 91%", "motion": "stretches Sb–O antisymmetrically"}, {"frequency_cm-1": 571, "symmetry": "A1u", "relative_intensity": null, "raman_active": false, "kinetic_energy": "O 93%", "motion": "stretches Sb–O antisymmetrically"}, {"frequency_cm-1": 640, "symmetry": "A2g", "relative_intensity": null, "raman_active": false, "kinetic_energy": "O 99%", "motion": "stretches Sb–O symmetrically"}, {"frequency_cm-1": 644, "symmetry": "A1g", "relative_intensity": null, "raman_active": true, "kinetic_energy": "O 100%", "motion": "stretches Sb–O symmetrically"}]}, "ground_state": {"method": "r²SCAN", "program": "dft", "energy_above_hull_meV_per_atom": 0, "magnetic_order": "none"}, "notes_on_the_results": {"notes": ["The Born charges, as means over directions and each element's atoms, are 0.99 for Na, 2.46 for Sr, 4.32 for Sb and −2.12 for O. A line's dipole needn't follow from the mean Born charges, since their principal values run from −2.75 to −1.69 for O."]}, "run_times": {"this_property": ["r²SCAN DFPT Γ-point phonons, permittivity and Born charges with their ground state (22 atoms, 32 k-points, further k-points of its own for the field's response): 42 s on 16 vCPUs (AMD EPYC)."]}}